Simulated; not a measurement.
{"formula": "BiMn2O5", "space_group": "Pbam", "property": "the elastic constants, and the bulk, shear and Young's moduli", "method": {"name": "small strains, starting from the crystal as relaxed in r²SCAN", "program": "our DFT code", "run_in": "r²SCAN", "as_run": ["Our DFT code strained the relaxed crystal, in r²SCAN."], "by_quantity": ["bulk modulus: r²SCAN, Hill's mean"], "in_general": "The cell is strained slightly along each independent direction, its atoms are relaxed, and the elastic constants are read from the stresses, in the ground state's own method and magnetic order. The moduli are Hill's means for a dense polycrystal at 0 K. They say how a perfect crystal gives at first, and nothing of when it yields or breaks. Our DFT code, VASP or ABINIT gives the forces and stresses, and our own scripts fit the constants to them. Outside our DFT code they also relax the atoms, and they correct VASP's stress for its cutoff."}, "notes": ["Our DFT code strained the relaxed crystal, in r²SCAN."], "structure": {"cell": {"a": 7.537, "b": 8.551, "c": 5.734}, "sites": [["Bi", "4g", 0.1572, 0.3335, 0], ["Mn", "4e", 0, 0, 0.2603], ["Mn", "4h", 0.0944, 0.6489, 0.5], ["O", "4f", 0, 0.5, 0.2853], ["O", "4g", 0.1541, 0.0546, 0], ["O", "4h", 0.1452, 0.0726, 0.5], ["O", "8i", 0.1112, 0.7999, 0.2543]], "relaxed_in": "r²SCAN", "starting_structure": "a measured one from the Crystallography Open Database"}, "values": {"bulk_modulus_in_GPa": 149, "shear_modulus_in_GPa": 75, "Young's_modulus_in_GPa": 192}, "notes_on_the_results": {"notes": ["Elastic constants in GPa (atoms relaxed under strains of about 1%, x along a and y in the plane of a and b): C₁₁ = 166, C₁₂ = 109, C₁₃ = 89.0, C₂₂ = 315, C₂₃ = 124, C₃₃ = 289, C₄₄ = 83.1, C₅₅ = 78.7, C₆₆ = 71.4.", "A polycrystal, by Hill's mean: bulk modulus 149 GPa, shear modulus 74.8 GPa, Young's modulus 192 GPa, Poisson's ratio 0.28."]}, "run_times": {"this_calculation": ["Our DFT code, r²SCAN relaxation in a fixed cell for the elastic constants, 7 runs (64 atoms, 36 k-points, spin-polarised): from 2.5 min (6 steps) to 4.0 min (7 steps) on 16 vCPUs (AMD EPYC), summing to 23 min."]}}